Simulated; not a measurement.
{"title": "First ligand exchange, on aminated monoclinic HfO₂(001), with 3.8 bridging NH₂ and 3.8 bridging OH per nm²: SiH₃(NiPr₂) binds at N–H and loses NiPr₂ as HNiPr₂", "sort": "first ligand exchange", "process": "Steps of this sort occur in a precursor's half-cycle of atomic layer deposition. These molecules and this surface are one of many combinations that were calculated for comparison, and need not be a working process.", "equation": "N–H* + SiH₃(NiPr₂) → N–SiH₃* + HNiPr₂", "notation": "A star marks what is bound to the surface. NiPr₂ is diisopropylamido.", "surface": "aminated monoclinic HfO₂(001), with 3.8 bridging NH₂ and 3.8 bridging OH per nm²", "molecules": ["SiH₃(NiPr₂), (diisopropylamino)silane (DIPAS)", "HNiPr₂, diisopropylamine"], "series": [{"series": "on several surfaces: SiH₃(NiPr₂) binds at X–H and loses NiPr₂ as HNiPr₂", "what_changes": "the surface", "here": "aminated monoclinic HfO₂(001), with 3.8 bridging NH₂ and 3.8 bridging OH per nm²"}], "method": {"slab": "The slab was cut from the bulk crystal, with 4 trilayers, of which the lowest is held. NH₃ was split on it, at places that were sought with the learned potential PET-MAD and ranked in r²SCAN+rVV10. Its back has the same ending, which is held too. The cell has r²SCAN+rVV10's own lattice constants. For this record DFT relaxed all but the 40 held atoms of the slab's 128 (Hf₃₂N₈H₂₄O₆₄), in a periodic cell of 10.18 by 10.37 Å at 90° (1.06 nm²) that is 30 Å high. Any DFT that went into making the slab beforehand, as for its lattice constants, was done in our DFT code, another plane-wave PAW code.", "dft": "Plane-wave PAW DFT in VASP 6.6.1, with a cutoff of 500 eV, the Γ point alone, Gaussian smearing of 0.01 eV and a dipole correction. Each gas is one molecule in a box, at the same cutoff. The PAW datasets are VASP's C_GW_new, H_GW, Hf_sv_GW, N_GW_new, O_GW_new and Si, whose projectors are applied in real space on slabs. Structures were converged on r²SCAN+rVV10's own forces, to 0.03 eV/Å unless a doubt says otherwise, by our optimiser, in which a learned potential only chooses the next point. Each energy is then a single point from a fresh start, with its total moment held at a whole number. Where a closed shell on a slab had orbitals that polarise easily, or a narrow gap, a start with opposed moments was tried too, and a triplet if that won, if the gap was narrow or, in r²SCAN+rVV10, if one atom had filled and empty levels close together. A molecule with a small gap was tried at other total moments. Other methods began from r²SCAN+rVV10's moments, and on a slab kept an open shell's total. The lowest state is given, and that search can miss a lower one. The values in HSE06-D3(BJ), rev-vdW-DF2 and RPBE are such single points on r²SCAN+rVV10's structures, and not those methods' own minima or saddles. RPBE has no dispersion term, so can put a state that dispersion binds, as it does a large adsorbed molecule, far too high. Short launches in RPBE start each run, seed its spins, and print the charges of r²SCAN+rVV10's orbitals, which they then hold still. Their energies and forces, of which VASP can warn, aren't used.", "search": "Paths were searched with the potential PET-MAD (PET-MAD-S 1.6, learned from r²SCAN without spin), with D3(BJ) added. From 1 choice of reacting atoms it relaxed 224 poses with the bonds half made, tried to climb from 32 of them to saddles, and drove the bonds from 20 other starts, and found 52 paths, repeats included. A second learned potential made 163 further searches for saddles and relaxed 200 poses of the adsorbed gas. 6 of the lowest paths were then tried in DFT. The record gives one that runs downhill from the gas if there is one, and otherwise the lowest, preferring those without side reactions. Each saddle has a negative curvature in DFT, and was followed down on both sides. A lower path, or another reaction altogether, may exist. Any barrier between the gas and the path's start wasn't searched for in DFT.", "zero_point_terms": "They are harmonic, from the vibrations of 14 atoms at and around the reacting bonds, with all the others held. Each is for r²SCAN+rVV10's own states, and needn't suit a method whose value is between others. None is given for a value whose free molecule isn't wholly among those atoms. DFT's are from central differences of 0.03 Å, which soften the turning of an X–H, so that a free H₂'s or HF's reads up to about 200i cm⁻¹. "}, "known_errors": ["This sort of step missed our check against measurements. Against 4 measured apparent activation energies, of silanes with silica's OH and of water with Al–CH₃, with zero-point terms added, r²SCAN+rVV10 was off by 0.27 eV on average (31% of their mean size), and too low in 2. On the same structures the error was 0.26 eV (30%) in HSE06-D3(BJ), 0.28 eV (33%) in rev-vdW-DF2, 0.48 eV (56%) in RPBE. Of 5 differences over 0.3 eV between those cases, r²SCAN+rVV10 had the right sign in 3, and was off by 0.45 eV (55%) on average. One reference was measured in supercritical CO₂, and one is our slope through two measured rates. No barrier of a metal precursor, or on a nitride, was checked. As a rough test of energies, one molecule's ligand exchanges in r²SCAN+rVV10 released this share of a whole cycle's measured heat, which includes the film's condensation: 72% for Al₂O₃. These checks, and any counts of repeated searches, are from calculations in our DFT code, another code. On our DFT code's structures for 81 cases, VASP's barriers and energies differed from that code's by a mean 0.016 eV in r²SCAN+rVV10 (1.4% of their mean size), by 0.009 eV or less in HSE06-D3(BJ) and RPBE (under 1%), and by 0.031 eV in rev-vdW-DF2 (3%). In the 38 quickest of 64 cases that were repeated whole, r²SCAN+rVV10's values differed by a median 0.013 eV (1%). But three of those searches ended with another path or site, and had values up to fourfold, or 1.5 eV, apart.", "In 97 random steps of this kind, searched with one potential, a second search with twice the tries found a path more than 0.1 eV lower, or one with no barrier, in 16, where barriers averaged 0.9 eV. Three slower ones hadn't ended, and neither search can find a mechanism that wasn't among its routes.", "In our DFT code, a finer k-mesh moved barriers and reaction energies by under 0.01 eV on average (under 1%), and by 0.17 eV at most.", "Energies are electronic ones, extrapolated to no smearing, with no zero-point, thermal or entropy terms and no spin–orbit coupling. They hold for this slab and coverage, and the slab's size wasn't varied for this case."], "doubts": ["Some of these results are doubtful; see the notes after them."], "reacting_bonds": {"site_and_mechanism": "at an NH₂ bonded to two Hf, with that group's own hydrogen", "bonds_to_form": ["H126–N136", "Si129–N117"], "bonds_to_break": ["N117–H126"], "bonds_free_to_break_or_stay": ["Si129–N136"]}, "outcome": "One saddle was found on the path. The path's largest rise is from the adsorbed complex to the products apart.", "values": [{"quantity": "barrier", "definition": "The energy of the saddle less that of the adsorbed complex. The path itself starts 0.30 eV above the latter, and no barrier between those two was calculated.", "eV": {"r²SCAN+rVV10": 0.98, "HSE06-D3(BJ)": 0.91, "rev-vdW-DF2": 0.99, "RPBE": 1.49}, "agreement": "The slab's 3 methods with dispersion span 0.08 eV, or 8% of r²SCAN+rVV10's value.", "zero_point_term_to_add_eV": {"r²SCAN+rVV10": -0.06}}, {"quantity": "saddle's energy from the gas", "definition": "The energy of the saddle less that of the reactants apart. It's negative where the saddle lies below the gas's level.", "eV": {"r²SCAN+rVV10": 0.23, "HSE06-D3(BJ)": 0.01, "rev-vdW-DF2": 0.35, "RPBE": 1.9}, "agreement": "The slab's 3 methods with dispersion agree on the sign, and span 0.34 eV, or 148% of r²SCAN+rVV10's value. RPBE, without dispersion, has the same sign as r²SCAN+rVV10."}, {"quantity": "reverse barrier", "definition": "The energy of the saddle less that of the path's end.", "eV": {"r²SCAN+rVV10": 0.52, "HSE06-D3(BJ)": 0.55, "rev-vdW-DF2": 0.47, "RPBE": 0.42}, "agreement": "The slab's 3 methods with dispersion span 0.08 eV, or 15% of r²SCAN+rVV10's value.", "zero_point_term_to_add_eV": {"r²SCAN+rVV10": -0.16}}, {"quantity": "largest rise", "definition": "Each method's own largest rise from one state to a later one, between the reactants and the products, among the states that it calculated. In r²SCAN+rVV10 it's from the adsorbed complex to the products apart.", "eV": {"r²SCAN+rVV10": 1.42, "HSE06-D3(BJ)": 1.42, "rev-vdW-DF2": 1.43, "RPBE": 1.9}, "agreement": "The slab's 3 methods with dispersion span 0.01 eV, or 1% of r²SCAN+rVV10's value."}, {"quantity": "adsorption energy", "definition": "The energy of the adsorbed complex less that of the reactants apart. It's negative where the gas binds, before it reacts. Only places near the reacting sites were searched.", "eV": {"r²SCAN+rVV10": -0.75, "HSE06-D3(BJ)": -0.9, "rev-vdW-DF2": -0.64, "RPBE": 0.41}, "agreement": "The slab's 3 methods with dispersion agree on the sign, and span 0.26 eV, or 35% of r²SCAN+rVV10's value. RPBE, without dispersion, has the opposite sign to r²SCAN+rVV10."}, {"quantity": "reaction energy", "definition": "The energy of the products apart less that of the reactants apart. It's negative where the step releases energy. The surface after was relaxed from this path's end, and may not be in its lowest form.", "eV": {"r²SCAN+rVV10": 0.67, "HSE06-D3(BJ)": 0.52, "rev-vdW-DF2": 0.78, "RPBE": 1.21}, "agreement": "The slab's 3 methods with dispersion agree on the sign, and span 0.26 eV, or 39% of r²SCAN+rVV10's value. RPBE, without dispersion, has the same sign as r²SCAN+rVV10."}, {"quantity": "reaction energy to the lowest product found", "definition": "The same equation's energy, to the lowest product of a separate search over sites and conformers, which a learned potential proposed and DFT relaxed. No path to that product was calculated. This case's series take this value. Its route or site, before it relaxed: with the Si set on one N and one O of the face's, in a search over the places beside its anchor. In it N117 is bonded to H126, Si129, Hf101 and Hf98; Si129 is bonded to H132, H131, H130 and N117.", "eV": {"r²SCAN+rVV10": -0.28, "HSE06-D3(BJ)": -0.36, "rev-vdW-DF2": -0.22, "RPBE": 0.0}, "agreement": "The slab's 3 methods with dispersion agree on the sign, and span 0.14 eV, or 50% of r²SCAN+rVV10's value."}, {"quantity": "reaction energy before anything leaves", "definition": "The energy of the path's end less that of the reactants apart.", "eV": {"r²SCAN+rVV10": -0.3, "HSE06-D3(BJ)": -0.54, "rev-vdW-DF2": -0.12, "RPBE": 1.48}, "agreement": "The slab's 3 methods with dispersion agree on the sign, and span 0.42 eV, or 140% of r²SCAN+rVV10's value. RPBE, without dispersion, has the opposite sign to r²SCAN+rVV10."}, {"quantity": "desorption energy of what leaves", "definition": "The energy of the products apart less that of the path's end. It includes the surface's relaxation afterwards, and no barrier to it was searched for.", "eV": {"r²SCAN+rVV10": 0.96, "HSE06-D3(BJ)": 1.06, "rev-vdW-DF2": 0.9, "RPBE": -0.26}, "agreement": "The slab's 3 methods with dispersion agree on the sign, and span 0.16 eV, or 17% of r²SCAN+rVV10's value. RPBE, without dispersion, has the opposite sign to r²SCAN+rVV10."}], "rate_constants": {"about": "log₁₀ of rates in s⁻¹ over one saddle at one site, by harmonic transition-state theory. Each takes its method's energies, and r²SCAN+rVV10's quantum vibrations of the atoms that the zero-point terms cover, with those under 50 cm⁻¹ raised to that. The spread is that of the methods with dispersion. It isn't the whole error, since tunnelling, other paths, anharmonic motion and the other atoms' entropy are left out. None is given where a barrier is too low for the theory, or from a molecule that the method binds by under 3kT. They haven't been checked against measurements, and aren't rates of growth or etching.", "tables": [{"of": "From the adsorbed complex over the saddle. The molecule can desorb instead, so this doesn't rank gases by how readily they react. The products lie above this saddle, so the whole step can be far slower. ", "rates": [{"celsius": 100, "log10_per_second": {"r²SCAN+rVV10": -0.3, "HSE06-D3(BJ)": 0.7, "rev-vdW-DF2": -0.5, "RPBE": null}, "spread_in_decades": 1.2}, {"celsius": 200, "log10_per_second": {"r²SCAN+rVV10": 2.3, "HSE06-D3(BJ)": 3.0, "rev-vdW-DF2": 2.1, "RPBE": null}, "spread_in_decades": 0.9}, {"celsius": 300, "log10_per_second": {"r²SCAN+rVV10": 3.9, "HSE06-D3(BJ)": 4.6, "rev-vdW-DF2": 3.8, "RPBE": null}, "spread_in_decades": 0.8}, {"celsius": 400, "log10_per_second": {"r²SCAN+rVV10": 5.1, "HSE06-D3(BJ)": 5.6, "rev-vdW-DF2": 5.0, "RPBE": null}, "spread_in_decades": 0.6}]}, {"of": "Backwards from the path's end over the saddle. The molecule can desorb instead, so this doesn't rank gases by how readily they react.", "rates": [{"celsius": 100, "log10_per_second": {"r²SCAN+rVV10": 8.1, "HSE06-D3(BJ)": 7.7, "rev-vdW-DF2": 8.8, "RPBE": null}, "spread_in_decades": 1.1}, {"celsius": 200, "log10_per_second": {"r²SCAN+rVV10": 9.2, "HSE06-D3(BJ)": 8.9, "rev-vdW-DF2": 9.8, "RPBE": null}, "spread_in_decades": 0.9}, {"celsius": 300, "log10_per_second": {"r²SCAN+rVV10": 10.0, "HSE06-D3(BJ)": 9.7, "rev-vdW-DF2": 10.4, "RPBE": null}, "spread_in_decades": 0.7}, {"celsius": 400, "log10_per_second": {"r²SCAN+rVV10": 10.5, "HSE06-D3(BJ)": 10.3, "rev-vdW-DF2": 10.9, "RPBE": null}, "spread_in_decades": 0.6}]}]}, "notes": ["HSE06-D3(BJ)'s exact exchange is on VASP's coarser grid (PRECFOCK = Fast). "], "states": {"about": "All of these are r²SCAN+rVV10's, unless a key names another method. An atom's number is its place in the cell, and a bonded neighbour is any atom within about 1.3 times the sum of the covalent radii, which at a saddle can be a mere contact. Energies count from the surface before the step, with any arriving gas far away. An imaginary wavenumber is from DFT's curvature along a direction that the optimiser's model gave, so its size is roughly a lower limit. Stiff vibrations are the harmonic ones above 1300 cm⁻¹, of the atoms around the reacting bonds alone. A slab's gap and edges are those of the whole thin slab at its k-points, surface states and underside included, so they aren't the material's own. Where a molecule has no bound empty level, its LUMO is a state of its box. The dipole is the whole cell's, and is positive where its positive end is on top. Bader's charges are from VASP's smooth valence density, in basins that critic2 found, and in tests lay up to 0.23 e from those of our DFT code (about 6% of Si's, and 10% of H's). ", "in_order": [{"state": "the surface before the step", "is": "a minimum", "lengths_Å": {"N117–H126": 1.01}, "stiff_vibrations_per_cm": [1555, 3476, 3558], "bonded_neighbours_Å": {"N117": "H121 1.01, H126 1.01, Hf101 2.20, Hf98 2.30", "H126": "N117 1.01"}, "bader_charges_e": {"N117": -1.43, "H126": 0.43}, "gap_eV": {"r²SCAN+rVV10": 4.23, "HSE06-D3(BJ)": 5.33}, "band_edges_from_the_vacuum_eV": {"r²SCAN+rVV10": {"highest_filled": -6.02, "lowest_empty": -1.79}, "HSE06-D3(BJ)": {"highest_filled": -6.71, "lowest_empty": -1.38}}, "dipole_e_Å": -0.01}, {"state": "the arriving gas", "is": "a molecule of SiC₆H₁₇N", "lengths_Å": {"Si129–N136": 1.72}, "stiff_vibrations_per_cm": [1367, 1401, 2144, 2209, 2221, 2992, 3025], "bonded_neighbours_Å": {"Si129": "H131 1.48, H132 1.48, H130 1.49, N136 1.72", "N136": "C134 1.47, C137 1.47, Si129 1.72"}, "bader_charges_e": {"Si129": 2.74, "N136": -1.56}, "homo_lumo_gap_eV": {"r²SCAN+rVV10": 4.94, "HSE06-D3(BJ)": 5.33}}, {"state": "the adsorbed complex", "is": "a minimum off the path, the lowest that was found with the gas whole, which may lie at another site", "energy_eV": -0.75, "lengths_Å": {"Si129–N136": 1.72, "H131–Hf101": 2.42, "Si129–Hf101": 3.68}, "bonded_neighbours_Å": {"Hf101": "O114 1.99, O89 2.06, O95 2.06, O107 2.15, O88 2.20, N117 2.20", "Si129": "H132 1.48, H131 1.49, H130 1.49, N136 1.72", "H131": "Si129 1.49", "N136": "C134 1.47, C137 1.48, Si129 1.72"}, "bader_charges_e": {"Hf101": 2.58, "Si129": 2.74, "H131": -0.67, "N136": -1.54, "sum over the atoms from the gas": 0.02}, "gap_eV": {"r²SCAN+rVV10": 3.74, "HSE06-D3(BJ)": 4.79}, "dipole_e_Å": 0.24}, {"state": "the path's start", "is": "a minimum", "energy_eV": -0.45, "lengths_Å": {"H126–N136": 2.3, "Si129–N117": 2.84, "N117–H126": 1.02, "Si129–N136": 1.77}, "other_bonds_since_the_reactants": "Hf98–H132 and O115–Si129 formed"}, {"state": "the saddle", "is": "a saddle", "energy_eV": 0.23, "lengths_Å": {"H126–N136": 1.25, "Si129–N117": 2.43, "N117–H126": 1.38, "Si129–N136": 1.91}, "angles_deg": {"N117–H126–N136": 152, "Si129–N136–H126": 79, "H126–N117–Si129": 58, "N136–Si129–N117": 71}, "imaginary_wavenumber_per_cm": 1113, "bonded_neighbours_Å": {"N117": "H121 1.02, Hf101 2.15, Hf98 2.25", "H126": "N136 1.25", "Si129": "H130 1.50, H131 1.51, H132 1.57, O115 1.78, N136 1.91", "N136": "H126 1.25, C134 1.49, C137 1.49, Si129 1.91"}, "bader_charges_e": {"N117": -1.54, "H126": 0.49, "Si129": 2.86, "N136": -1.38}, "gap_eV": {"r²SCAN+rVV10": 3.35, "HSE06-D3(BJ)": 4.34}, "dipole_e_Å": 0.02, "other_bonds_since_the_reactants": "Hf98–H132 and O115–Si129 formed"}, {"state": "the path's end", "is": "a minimum", "energy_eV": -0.3, "lengths_Å": {"H126–N136": 1.02, "Si129–N117": 1.86, "N117–H126": 2.17, "Si129–N136": 2.07}, "bonded_neighbours_Å": {"N117": "H121 1.03, Si129 1.86, Hf101 2.16, Hf98 2.26", "H126": "N136 1.02", "Si129": "H131 1.52, H130 1.52, H132 1.63, O115 1.85, N117 1.86, N136 2.07, Hf98 2.80", "N136": "H126 1.02, C134 1.50, C137 1.50, Si129 2.07"}, "bader_charges_e": {"N117": -1.71, "H126": 0.47, "Si129": 2.9, "N136": -1.25}, "gap_eV": {"r²SCAN+rVV10": 3.34, "HSE06-D3(BJ)": 4.24}, "dipole_e_Å": 0.13, "other_bonds_since_the_reactants": "Hf98–H132 and O115–Si129 formed"}, {"state": "the surface after the step", "is": "a minimum", "lengths_Å": {"Si129–N117": 1.74}, "stiff_vibrations_per_cm": [1371, 1435, 1929, 2166, 3349], "bonded_neighbours_Å": {"N117": "H121 1.03, Si129 1.74, Hf101 2.20, Hf98 2.36", "Si129": "H130 1.49, H131 1.53, H132 1.75, O115 1.73, N117 1.74, Hf98 2.75"}, "bader_charges_e": {"N117": -1.79, "Si129": 2.88}, "gap_eV": {"r²SCAN+rVV10": 3.69, "HSE06-D3(BJ)": 4.59}, "band_edges_from_the_vacuum_eV": {"r²SCAN+rVV10": {"highest_filled": -6.03, "lowest_empty": -2.35}, "HSE06-D3(BJ)": {"highest_filled": -6.53, "lowest_empty": -1.94}}, "dipole_e_Å": -0.32, "other_bonds_since_the_reactants": "Hf98–H132 and O115–Si129 formed"}, {"state": "the leaving gas", "is": "a molecule of C₆H₁₅N", "lengths_Å": {"H126–N136": 1.02}, "stiff_vibrations_per_cm": [1301, 1332, 1339, 1488, 2908, 3005, 3440], "bonded_neighbours_Å": {"H126": "N136 1.02", "N136": "H126 1.02, C137 1.46, C134 1.46"}, "bader_charges_e": {"H126": 0.4, "N136": -1.16}, "homo_lumo_gap_eV": {"r²SCAN+rVV10": 5.01, "HSE06-D3(BJ)": 5.44}}]}, "structures": {"about": "Positions in Å of the reacting groups and the atoms that hold them, with the vacuum along +z. The slab is periodic in its plane, so two bonded atoms may be printed a cell apart. The minima and saddles are r²SCAN+rVV10's.", "the path's start": "Hf98 6.71 7.99 16.02; Hf101 8.86 10.59 16.19; O115 7.45 6.39 17.20; N117 8.14 9.01 17.52; H121 8.90 8.38 17.75; H126 7.72 9.28 18.41; Si129 6.85 6.88 18.88; H130 5.96 5.69 19.11; H131 8.20 6.46 19.39; H132 5.85 7.68 17.96; C133 5.86 10.52 20.23; C134 5.49 9.04 20.10; C135 4.43 8.65 21.13; N136 6.64 8.14 20.10; C137 7.45 8.19 21.34; C138 7.45 6.86 22.10; C139 8.87 8.70 21.09; H140 6.32 10.75 21.20; H141 6.56 10.83 19.44; H142 4.96 11.15 20.15; H143 5.03 8.94 19.11; H144 4.80 8.76 22.16; H145 4.12 7.61 21.00; H146 3.54 9.29 21.04; H147 6.97 8.92 21.99; H148 7.98 6.08 21.55; H149 6.43 6.52 22.28; H150 7.95 6.98 23.07; H151 8.85 9.68 20.60; H152 9.42 8.80 22.03; H153 9.43 8.01 20.45", "the saddle": "Hf98 6.73 8.00 15.99; Hf101 8.82 10.55 16.23; O115 7.43 6.36 17.17; N117 8.10 8.96 17.49; H121 8.96 8.41 17.57; H126 7.64 9.13 18.78; Si129 7.14 7.13 18.75; H130 6.40 6.05 19.50; H131 8.57 6.87 19.15; H132 5.90 7.72 18.01; C133 5.92 10.89 20.16; C134 5.78 9.38 19.97; C135 4.91 8.75 21.04; N136 7.09 8.71 19.82; C137 7.98 8.81 21.01; C138 8.03 7.54 21.86; C139 9.38 9.27 20.61; H140 6.31 11.15 21.15; H141 6.57 11.32 19.39; H142 4.93 11.36 20.08; H143 5.28 9.24 19.00; H144 5.34 8.88 22.04; H145 4.78 7.68 20.86; H146 3.92 9.21 21.05; H147 7.56 9.60 21.64; H148 8.54 6.73 21.33; H149 7.03 7.20 22.12; H150 8.58 7.74 22.78; H151 9.34 10.21 20.06; H152 10.00 9.42 21.50; H153 9.87 8.53 19.97", "the path's end": "Hf98 6.73 7.98 15.94; Hf101 8.83 10.54 16.24; O115 7.53 6.43 17.25; N117 8.19 8.85 17.42; H121 9.05 8.34 17.22; H126 7.27 9.99 19.03; Si129 7.42 7.65 18.63; H130 6.57 6.76 19.53; H131 8.75 7.32 19.28; H132 6.03 7.98 17.84; C133 5.22 11.10 19.94; C134 5.52 9.60 19.95; C135 4.93 8.91 21.17; N136 6.98 9.33 19.76; C137 7.86 9.66 20.94; C138 8.09 8.47 21.86; C139 9.18 10.22 20.42; H140 5.58 11.60 20.84; H141 5.69 11.58 19.07; H142 4.14 11.25 19.88; H143 5.06 9.16 19.07; H144 5.30 9.35 22.11; H145 5.14 7.84 21.17; H146 3.84 9.05 21.16; H147 7.34 10.45 21.50; H148 8.67 7.70 21.35; H149 7.16 8.03 22.21; H150 8.66 8.81 22.73; H151 9.01 11.11 19.80; H152 9.81 10.51 21.26; H153 9.70 9.48 19.82"}, "notes_on_the_results": {"doubts": ["This path's product lies 1.0 eV above the lowest that was found in r²SCAN+rVV10, so the rise to it is this path's alone, and the step's may be far lower."]}, "run_times": ["search for the step's paths with the learned potential PET-MAD and D3(BJ) (153 atoms): 3,272 s on 16 vCPUs (Intel Xeon).", "first guesses at the step's saddles with the learned potential PET-MAD and D3(BJ) (153 atoms): 658 s on 16 vCPUs (AMD EPYC).", "searches for saddles and their ends with a learned potential, and not DFT, 3 runs (153 atoms): 12 to 106 s each on one shared H100.", "turning groups about their bonds, with no energies: 4 s on 4 vCPUs (AMD EPYC).", "relaxations with a learned potential, and not DFT, 2 runs (131 to 153 atoms): 13 to 27 s each on one shared H100.", "checks of the proposed structures with the learned potential PET-MAD and D3(BJ), 2 runs (153 atoms): 100 to 263 s each on 8 vCPUs (Intel Xeon).", "r²SCAN+rVV10 relaxation in VASP, with the learned potential PET-MAD choosing the steps, 10 runs (128 to 153 atoms): 636 to 1,002 s each on 32 vCPUs (AMD EPYC, Intel Xeon).", "r²SCAN+rVV10 single point in VASP, after a rough start in RPBE, 13 runs (128 to 153 atoms): 283 to 557 s each on 32 vCPUs (AMD EPYC, Intel Xeon).", "r²SCAN+rVV10 relaxation of a molecule in VASP, with the learned potential PET-MAD choosing the steps, 3 runs (22 to 25 atoms): 248 to 618 s each on 8 vCPUs (AMD EPYC, Intel Xeon).", "r²SCAN+rVV10 single point of a molecule in VASP, after a rough start in RPBE, 3 runs (22 to 25 atoms): 152 to 354 s each on 8 vCPUs (AMD EPYC, Intel Xeon).", "r²SCAN+rVV10 search for saddles and their ends in VASP, with the learned potential PET-MAD choosing the steps, 2 runs (153 atoms): 3,241 to 8,629 s each on 32 vCPUs (AMD EPYC, Intel Xeon).", "search for the lowest product with the learned potential PET-MAD and D3(BJ) (153 atoms): 483 s on 16 vCPUs (AMD EPYC).", "relaxations with the learned potential PET-MAD and D3(BJ) (131 atoms): 109 s on 16 vCPUs (AMD EPYC).", "rev-vdW-DF2 single point in VASP, after a rough start in RPBE, 6 runs (128 to 153 atoms): 255 to 553 s each on 16 vCPUs (AMD EPYC, Intel Xeon).", "RPBE single point in VASP, after a rough start in RPBE, 6 runs (128 to 153 atoms): 185 to 504 s each on 16 vCPUs (AMD EPYC, Intel Xeon).", "HSE06-D3(BJ) single point in VASP, after a rough start in RPBE, 6 runs (128 to 153 atoms): 766 to 3,719 s each on 32 vCPUs (AMD EPYC, Intel Xeon).", "rev-vdW-DF2 single point of a molecule in VASP, after a rough start in RPBE, 2 runs (22 to 25 atoms): 62 to 179 s each on 8 vCPUs (AMD EPYC).", "RPBE single point of a molecule in VASP, after a rough start in RPBE, 2 runs (22 to 25 atoms): 37 to 101 s each on 8 vCPUs (AMD EPYC).", "HSE06-D3(BJ) single point of a molecule in VASP, after a rough start in RPBE, 2 runs (22 to 25 atoms): 65 to 85 s each on 8 vCPUs (AMD EPYC).", "r²SCAN+rVV10 force constants by finite differences in VASP, 5 runs (128 to 153 atoms): 2,925 to 11,577 s each on 32 vCPUs (AMD EPYC).", "r²SCAN+rVV10 force constants by finite differences in VASP, 2 runs (22 to 25 atoms): 1,499 to 5,791 s each on 8 vCPUs (AMD EPYC)."]}